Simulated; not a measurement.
{"formula": "Zn2CoPoO6", "space_group": "C2/c", "property": "orbital make-up of the electronic states", "method": {"name": "r²SCAN+U (U = 2.3 eV on Co), with Löwdin's projections of the states", "program": "our DFT code", "known_error": "In our tests on eleven compounds of Cr to Ni, VASP's U, which acts on other orbitals than our DFT code's, gave the d states 1 to 9 points more of the valence edge, in one made the lowest empty state another band's, and moved the d states' centre up by up to 0.4 eV and the anion's p down by up to 0.6 in the five where those were compared, while another choice of orbitals often changes a share by 10 to 60% of itself."}, "notes": ["Our DFT code projects the states on free atoms' orbitals, made orthogonal by Löwdin's method, and our own script averages over energy, so counts and shares are approximate.", "A shell's centre is the mean energy of the middle 80% of its filled states, over all its element's atoms, and its marks are the means around their 10% and 90% points. Its count includes its share of the bonds, so a formally empty shell has one too.", "What a shell has below the lowest energy that is counted, as in the 2s bands of N, O and F, is left out, so its count can be short.", "In our tests against measurement (in arXiv:1505.05245 and arXiv:2007.11150), r²SCAN put the d states of Zn and Cd 1.6 to 3.2 eV too high.", "Energies are from the valence-band top, and states are counted down to −12 eV, or −17 for Zn 3d. A shell may have gaps between its marks, so its centre is a mean and needn't be a level. Weight in a distant band can pull a mark far out, and the centre too.", "The U lowers the filled states of the shell that it acts on and raises the empty ones, so these figures depend on its size.", "The shares of the highest filled and the lowest empty state are means over any states that are degenerate with them. Those within 0.3 eV can differ, since a flatter band nearby can outweigh that state.", "These states are calculated without spin–orbit coupling, which would split Po 6p.", "The remaining notes are on the crystal's structure and ground state.", "Nearly all the compounds of Po from which the hull is built are copies of like elements' compounds, so a missing competing phase is likelier than usual.", "The ground state's two gaps alone don't show whether spin–orbit coupling has inverted the bands.", "Without spin–orbit coupling, the gap in r²SCAN+U of a compound of Pb, Bi or Po can be far wider than the real one, as it is in PbTe and Bi₂Te₃.", "r²SCAN+U can choose the wrong magnetic order, or give one to a crystal that really has none."], "caution": "Some of these results are doubtful; see the notes after them.", "values": {"filled_shells": {"Zn 3d": {"electrons_per_atom": 9.9, "centre_eV": -4.98, "lower_mark_eV": -6.1, "upper_mark_eV": -2.7}, "Co 3d": {"electrons_per_atom": 7.1, "centre_eV": -2.55, "lower_mark_eV": -5.2, "upper_mark_eV": -0.3}, "Po 6p": {"electrons_per_atom": 1.3, "centre_eV": -5.67, "lower_mark_eV": -6.7, "upper_mark_eV": -3.0}, "O 2p": {"electrons_per_atom": 5.1, "centre_eV": -3.24, "lower_mark_eV": -6.3, "upper_mark_eV": -1.1}}, "shares_within_0.3_eV_of_the_valence_band_top_percent": {"Co 3d": 50, "O 2p": 46, "Zn 3d": 2, "the rest": 2}, "shares_within_0.3_eV_of_the_conduction_band_bottom_percent": {"O 2p": 49, "Co 3d": 2, "Zn 3d": 2, "the rest": 46}, "shares_of_the_highest_filled_state_percent": {"Co 3d": 73, "O 2p": 25, "Zn 3d": 1, "Po 6p": 1, "the rest": 1}, "shares_of_the_lowest_empty_state_percent": {"O 2p": 44, "Zn 3d": 2, "Co 3d": 1, "the rest": 53}, "other_spins_edge_below_the_valence_band_top_eV": 0.11, "other_spins_edge_above_the_conduction_band_bottom_eV": 0.02, "top_and_bottom_have_opposite_spins": false}, "structure": {"cell": {"a": 9.838, "b": 9.198, "c": 5.434, "beta": 99.18}, "sites": [["Zn", "8f", 0.1905, 0.0958, 0.3074], ["Co", "4e", 0, 0.4123, 0.25], ["Po", "4e", 0, 0.7657, 0.25], ["O", "8f", 0.1085, 0.2536, 0.102], ["O", "8f", 0.1083, 0.4091, 0.6194], ["O", "8f", 0.1322, 0.0863, 0.6357]], "relaxed_in": "r²SCAN+U (U = 2.3 eV on Co)", "starting_structure": "a guess, made by putting other elements into another crystal's structure, with its cell estimated from like compounds, by learned potentials and a fit to DFT's volumes"}, "ground_state": {"method": "r²SCAN+U", "program": "our DFT code", "energy_above_hull_meV_per_atom": 79, "magnetic_order": "ferromagnetic", "kind_of_order_is_decided_in_this_method": false}, "notes_on_the_results": {"notes": ["The rest of the states lies in shells that aren't named, such as most elements' outer s, or in no orbital, as between the atoms. At the conduction-band bottom it is so large that the named shells are a poor description. Most metals' empty p shells aren't projected on, so their neighbours' counts and shares take in part of that weight.", "The remaining notes are on the crystal's structure and ground state.", "The magnetic order is undecided, since the lowest states are too close to rank with confidence.", "The electrons with a U may settle in several states, and this is the lowest that a search found in this cell."]}, "run_times": {"this_property": ["Our DFT code, r²SCAN+U single point with density of states (20 atoms, 252 k-points, 891-point k-mesh for the density of states, spin-polarised): 4.2 min on 16 vCPUs (Intel Xeon)."]}}